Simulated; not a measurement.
{"formula": "Rh3S4", "space_group": "C2/m", "property": "orbital make-up of the electronic states", "method": {"name": "r²SCAN, with Löwdin's projections of the states", "program": "our DFT code", "known_error": "In our tests on 61 crystals, our DFT code and VASP agreed within 0.05 eV on a centre and 1 point on a share nine times in ten, but another choice of orbitals often changes a share by 10 to 60% of itself, and typically moves a centre by 0.1 eV, or by 0.3 for an early metal's d and 0.7 for a metal's p."}, "notes": ["Our DFT code projects the states on free atoms' orbitals, made orthogonal by Löwdin's method, and our own script averages over energy, so counts and shares are approximate.", "A shell's centre is the mean energy of the middle 80% of its filled states, over all its element's atoms, and its marks are the means around their 10% and 90% points. Its count includes its share of the bonds, so a formally empty shell has one too.", "Energies are from the Fermi level, and states are counted down to −12 eV, or −17 for S 3p. A shell may have gaps between its marks, so its centre is a mean and needn't be a level. Weight in a distant band can pull a mark far out, and the centre too.", "Densities of states are of both spins, and are converged to about 5%, except beside narrow peaks and in dips. Those at the Fermi level are averaged over about 0.1 eV, so beside a steep edge they take in its tail.", "The rest of the states lies in shells that aren't named, such as most elements' outer s, or in no orbital, as between the atoms. Most metals' empty p shells aren't projected on, so their neighbours' counts and shares take in part of that weight."], "caution": "The crystal's structure or ground state is in some doubt; see the notes after the results.", "structure": {"cell": {"a": 10.415, "b": 10.812, "c": 6.264, "beta": 107.86}, "sites": [["Rh", "2a", 0, 0, 0], ["Rh", "4h", 0, 0.1604, 0.5], ["Rh", "4i", 0.3504, 0, 0.5535], ["Rh", "8j", 0.1372, 0.3539, 0.0498], ["S", "4i", 0.1181, 0, 0.3888], ["S", "4i", 0.4158, 0, 0.2266], ["S", "8j", 0.126, 0.1583, 0.886], ["S", "8j", 0.1498, 0.2907, 0.3997]], "relaxed_in": "r²SCAN", "starting_structure": "a calculated one from the Materials Project"}, "values": {"filled_shells": {"Rh 4d": {"electrons_per_atom": 7.9, "centre_eV": -2.86, "lower_mark_eV": -5.9, "upper_mark_eV": -0.9}, "S 3p": {"electrons_per_atom": 4.3, "centre_eV": -4.65, "lower_mark_eV": -7.1, "upper_mark_eV": -1.2}}, "states_at_the_fermi_level_per_eV_per_atom": 0.21, "mean_states_per_eV_per_atom_in_ranges_from_the_fermi_level": {"−1.5 to 0 eV": 0.77, "−0.3 to 0 eV": 0.38, "0 to 0.3 eV": 0.11, "0 to 1.5 eV": 0.3}, "shares_at_the_fermi_level_percent": {"Rh 4d": 47, "S 3p": 44, "the rest": 9}, "states_at_the_fermi_level_per_eV_per_atom_of_its_element": {"Rh 4d": 0.23, "S 3p": 0.16}}, "ground_state": {"method": "r²SCAN", "program": "our DFT code", "energy_above_hull_meV_per_atom": 0, "magnetic_order": "none"}, "notes_on_the_results": {"notes": ["Within 1.5 eV of the Fermi level the density of states, per eV and atom and averaged over about 0.1 eV, is highest (1.19) at −0.95 eV. Within 1.5 eV of the Fermi level it is lowest (0.026) at +0.60 eV.", "The remaining notes are on the crystal's structure and ground state.", "Learned potentials relaxed some other structures of this formula and put them higher, and DFT didn't calculate them, so one may still be lower."]}, "run_times": {"this_property": ["Our DFT code, r²SCAN single point with density of states (21 atoms, 150 k-points, 891-point k-mesh for the density of states): 69 s on 16 vCPUs (AMD EPYC)."]}}